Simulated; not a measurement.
{"formula": "Ta5Ga3", "space_group": "I4/mcm", "property": "relaxed structure and formation energy", "method": {"name": "r²SCAN", "program": "dft", "known_error": "On alloys and other crystals with few anions or none in our tests, it missed measured formation enthalpies by 0.05 eV per atom and volumes by 1.5% on average. Its competing phases and elements may have used one too. Put on one zero, their energies agreed within 0.13 meV per atom in nine of ten, but about one magnetic run in fifty ended in another state."}, "notes": ["A learned potential took the relaxation's first steps, and DFT finished it. No distortion of lower symmetry was looked for, except any that an order of spins or orbitals brings, so the crystal may be unstable against one.", "The values with spin–orbit coupling rest on a further run, with no atom moved. All the others leave it out.", "The hull is built from a list of measured and predicted phases of these elements, in the same method. Most of those were relaxed by a learned potential and then loosely by DFT, which in a few left the potential's cell as it was.", "In our tests the cohesive energies of 22 transition metals missed by 0.4 eV per atom on average, and a compound carries its elements' errors in proportion.", "The states at the Fermi level are averaged over about 0.1 eV.", "A label such as Ta1 counts that element's sites, in the structure's order.", "The formation energy is relative to bcc Ta and α-Ga.", "The relaxed crystal is itself among the listed phases, one from the Materials Project."], "values": {"formation_energy_eV_per_atom": -0.329, "energy_above_hull_meV_per_atom": 14, "cohesive_energy_eV_per_atom": 6.37, "band_gap_eV": 0.0, "states_at_fermi_level_per_eV_per_atom": 0.54, "unenhanced_sommerfeld_coefficient_mJ_per_K2_per_mol_of_atoms": 1.28, "density_g_per_cm3": 13.94, "volume_Å3_per_atom": 16.59, "magnetic_order": "none", "formation_energy_with_spin_orbit_eV_per_atom": -0.338, "band_gap_with_spin_orbit_eV": 0.0, "states_at_fermi_level_with_spin_orbit_per_eV_per_atom": 0.56, "dimensions_of_bonding": 3, "is_polar": false, "nearest_neighbours_Å": {"Ga–Ga": 2.55, "Ta–Ta": 2.55, "Ta–Ga": 2.71}, "neighbours": {"Ta1": "10 Ta (2 at 2.55 and 8 at 3.21 Å) and 4 Ga at 2.71 Å", "Ta2": "6 Ga (3 at 2.71, 1 at 2.72 and 2 at 2.94 Å) and 9 Ta at 2.93 to 3.38 Å", "Ga1": "2 Ga at 2.55 Å and 8 Ta at 2.71 Å", "Ga2": "10 Ta (4 at 2.71, 2 at 2.72 and 4 at 2.94 Å)"}, "lowest_mixture_of_other_formulas": [{"formula": "Ta3Ga2", "space_group": "P4/mbm", "share_of_atoms": 0.625, "formation_energy_eV_per_atom": -0.364, "structure_is_from": "the Materials Project"}, {"formula": "Ta2Ga", "space_group": "I4/mcm", "share_of_atoms": 0.375, "formation_energy_eV_per_atom": -0.308, "structure_is_from": "OQMD"}], "energy_above_that_mixture_meV_per_atom": 14}, "measured": ["Measured: formation enthalpy -226.4 kJ/mol (powder, direct synthesis calorimetry at 1373 K).", "Measured: formation enthalpy -226.4 kJ/mol, or -0.2933 eV/atom (powder, direct synthesis calorimetry at 1373 K)."], "structure": {"cell": {"a": 10.207, "c": 5.095}, "sites": [["Ta", "4b", 0, 0.5, 0.25], ["Ta", "16k", 0.0756, 0.2215, 0], ["Ga", "4a", 0, 0, 0.25], ["Ga", "8h", 0.1654, 0.6654, 0]], "relaxed_in": "r²SCAN", "before_relaxation": {"source": "a calculated one from the Materials Project", "space_group": "I4/mcm", "cell": {"a": 10.207, "c": 5.107}, "sites": [["Ta", "4b", 0, 0.5, 0.25], ["Ta", "16k", 0.0755, 0.2218, 0], ["Ga", "4a", 0, 0, 0.25], ["Ga", "8h", 0.1656, 0.6656, 0]]}}, "notes_on_the_results": {"notes": ["Another structure of this formula, one from the Materials Project in space group I4/mcm too, lies 4 meV per atom above the crystal, which counts as a tie, and has nearly the same volume.", "No lower state came from starting with parallel spins."]}, "run_times": {"relaxation_and_ground_state": ["r²SCAN single point, 5 runs (16 atoms): from 9 s (160 k-points, light settings) to 20 s (160 k-points, spin-polarised, light settings) on 4 vCPUs (AMD EPYC), summing to 73 s.", "r²SCAN relaxation (16 atoms, 160 k-points, 4 steps): 9 s on 16 vCPUs (AMD EPYC).", "r²SCAN single point with band energies (16 atoms, 160 k-points, bands at 129 k-points): 15 s on 16 vCPUs (AMD EPYC).", "r²SCAN single point with density of states (16 atoms, 81 k-points, 648-point k-mesh for the density of states): 8 s on 16 vCPUs (AMD EPYC).", "r²SCAN+SOC single point with density of states (16 atoms, 81 k-points, 648-point k-mesh for the density of states): 29 s on 16 vCPUs (AMD EPYC).", "Together these used 21 vCPU-minutes."]}}